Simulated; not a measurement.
{"formula": "Pt2CrS6", "space_group": "C2/m", "property": "relaxed structure and formation energy", "method": {"name": "r²SCAN+rVV10", "program": "dft", "known_error": "On layered crystals in our tests, it missed measured formation enthalpies by 0.08 eV per atom and volumes by 1.9% on average. Its competing phases and elements may have used any of our builds. Put on one zero, their energies agreed within 0.13 meV per atom in nine of ten, but about one magnetic run in fifty ended in another state."}, "notes": ["The values with spin–orbit coupling rest on a further run, with no atom moved and the spins started along c. All the others leave it out.", "The hull is built from a list of measured and predicted phases of these elements, in the same method. Most of those were relaxed by a learned potential and then loosely by DFT, which in a few left the potential's cell as it was.", "In our tests the cohesive energies of 22 transition metals missed by 0.4 eV per atom on average, and a compound carries its elements' errors in proportion.", "The states at the Fermi level are averaged over about 0.1 eV.", "A label such as S1 counts that element's sites, in the structure's order.", "The formation energy is relative to fcc Pt, antiferromagnetic bcc Cr and orthorhombic S₈.", "Our list of phases has no other structure of this formula, so none was compared.", "Without a U, r²SCAN+rVV10 can turn an insulating sulfide or selenide with moments into a metal, as r²SCAN did GaV₄S₈ in our tests, though most such metals had no gap in HSE06 either.", "r²SCAN+rVV10 can give a metal moments that are too large, or that the real one lacks, and can choose the wrong order."], "caution": "Some of these results are doubtful; see the notes after them.", "structure": {"cell": {"a": 10.895, "b": 3.519, "c": 9.815, "beta": 115.24}, "sites": [["Pt", "4i", 0.3364, 0, 0.6703], ["Cr", "2a", 0, 0, 0], ["S", "4i", 0.0006, 0, 0.2435], ["S", "4i", 0.3259, 0, 0.4222], ["S", "4i", 0.3371, 0, 0.9127]], "relaxed_in": "r²SCAN+rVV10", "before_relaxation": {"source": "a calculated one from the Alexandria database", "space_group": "C2/m", "cell": {"a": 11.489, "b": 3.541, "c": 10.088, "beta": 117.02}, "sites": [["Pt", "4i", 0.3359, 0, 0.6706], ["Cr", "2a", 0, 0, 0], ["S", "4i", 0.006, 0, 0.2391], ["S", "4i", 0.3213, 0, 0.4251], ["S", "4i", 0.3435, 0, 0.9126]]}}, "values": {"formation_energy_eV_per_atom": -0.514, "energy_above_hull_meV_per_atom": 76, "cohesive_energy_eV_per_atom": 4.34, "band_gap_eV": 0.0, "states_at_fermi_level_per_eV_per_atom": 0.36, "unenhanced_sommerfeld_coefficient_mJ_per_K2_per_mol_of_atoms": 0.84, "density_g_per_cm3": 6.19, "volume_Å3_per_atom": 18.91, "magnetic_order": "ferromagnetic", "kind_of_order_is_decided_in_this_method": false, "net_moment_μB_per_formula_unit": 2.47, "formation_energy_with_spin_orbit_eV_per_atom": -0.518, "band_gap_with_spin_orbit_eV": 0.0, "states_at_fermi_level_with_spin_orbit_per_eV_per_atom": 0.36, "dimensions_of_bonding": 2, "is_polar": false, "nearest_neighbours_Å": {"Cr–S": 2.38, "Pt–S": 2.38}, "neighbours": {"Pt": "6 S (5 at 2.38 and 1 at 2.39 Å) [PtS₆ octahedron, angles 85 to 95°]", "Cr": "6 S (4 at 2.38 and 2 at 2.39 Å) [CrS₆ octahedron, angles 85 to 95°]", "S1": "2 Pt at 2.38 Å and 1 Cr at 2.39 Å", "S2": "3 Pt (2 at 2.38 and 1 at 2.39 Å)", "S3": "1 Pt at 2.38 Å and 2 Cr at 2.38 Å"}, "shortest_distances_of_other_pairs_Å": {"Pt–Cr": 3.44, "Pt–Pt": 3.52, "Cr–Cr": 3.52}, "lowest_mixture_of_other_formulas": [{"formula": "PtS2", "space_group": "P-3m1", "share_of_atoms": 0.667, "formation_energy_eV_per_atom": -0.444, "structure_is_from": "the Materials Project"}, {"formula": "Cr2S3", "space_group": "R-3", "share_of_atoms": 0.278, "formation_energy_eV_per_atom": -1.059, "structure_is_from": "the Materials Project"}, {"formula": "S", "share_of_atoms": 0.056}], "energy_above_that_mixture_meV_per_atom": 76}, "notes_on_the_results": {"notes": ["DFT reaches this structure both by itself and after a learned potential has taken the relaxation's first steps. No distortion of lower symmetry was looked for, except any that an order of spins or orbitals brings, so the crystal may be unstable against one.", "Through its 6 S, Pt shares edges with 4 Pt and 2 Cr. Through its 6 S, Cr shares edges with 4 Pt and 2 Cr.", "The strongest bonds, judged by their lengths, form layers, and the shortest contact between those is S–S at 3.33 Å.", "The magnetic order is undecided, since the lowest states are too close to rank with confidence."]}, "run_times": {"relaxation_and_ground_state": ["The learned potential PET-OMat, first guess at the structure, which DFT may not use (9 atoms): 12 s on 4 vCPUs (AMD EPYC).", "r²SCAN+rVV10 single point, 2 runs (9 atoms, 54 k-points, spin-polarised): 14 to 16 s each on 4 vCPUs (AMD EPYC).", "r²SCAN+rVV10 single point, 12 runs (light settings): from 8 s (9 atoms, 288 k-points) to 52 s (36 atoms, 80 k-points, spin-polarised) on 16 vCPUs (AMD EPYC), summing to 4.0 min.", "r²SCAN+rVV10 relaxation, 7 runs (spin-polarised): from 12 s (9 atoms, 108 k-points, 5 steps) to 1.8 min (36 atoms, 196 k-points, 4 steps) on 16 vCPUs (AMD EPYC), summing to 4.2 min.", "r²SCAN+rVV10 single point with band energies, 3 runs (9 atoms, 784 k-points, spin-polarised): from 23 s (bands at 15 k-points) to 40 s (bands at 346 k-points) on 16 vCPUs (AMD EPYC), summing to 87 s.", "r²SCAN+rVV10 single point with density of states (9 atoms, 135 k-points, 1,080-point k-mesh for the density of states, spin-polarised): 12 s on 16 vCPUs (AMD EPYC).", "r²SCAN+rVV10+SOC single point with density of states (9 atoms, 135 k-points, 1,080-point k-mesh for the density of states): 41 s on 16 vCPUs (AMD EPYC).", "Together these used 2.8 vCPU-hours."]}}